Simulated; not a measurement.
{"formula": "InBi", "space_group": "Immm", "property": "relaxed structure and formation energy", "method": {"name": "r²SCAN+rVV10", "program": "dft"}, "notes": ["A learned potential took the relaxation's first steps, and DFT finished it. No distortion of lower symmetry was looked for, except any that an order of spins or orbitals brings, so the crystal may be unstable against one.", "The values with spin–orbit coupling rest on a further run, with no atom moved. All the others leave it out.", "The hull is built from a list of measured and predicted phases of these elements, in the same method. Most of those were relaxed by a learned potential and then loosely by DFT, which in a few left the potential's cell as it was.", "Without spin–orbit coupling, which lowers free atoms of Tl, Pb, Bi and Po, the cohesive energy is too high.", "The states at the Fermi level are averaged over about 0.1 eV.", "The formation energy is relative to fcc In and rhombohedral Bi."], "caution": "Some of these results are doubtful; see the notes after them.", "values": {"formation_energy_eV_per_atom": -0.005, "energy_above_hull_meV_per_atom": 35, "cohesive_energy_eV_per_atom": 2.6, "band_gap_eV": 0.0, "states_at_fermi_level_per_eV_per_atom": 0.41, "unenhanced_sommerfeld_coefficient_mJ_per_K2_per_mol_of_atoms": 0.97, "density_g_per_cm3": 9.17, "volume_Å3_per_atom": 29.31, "magnetic_order": "none", "formation_energy_with_spin_orbit_eV_per_atom": -0.007, "band_gap_with_spin_orbit_eV": 0.0, "states_at_fermi_level_with_spin_orbit_per_eV_per_atom": 0.44, "dimensions_of_bonding": 3, "is_polar": false, "nearest_neighbours_Å": {"In–Bi": 3.11}, "neighbours": {"In": "6 Bi (2 at 3.11 and 4 at 3.27 Å) and 2 In at 3.35 Å", "Bi": "6 In (2 at 3.11 and 4 at 3.27 Å) and 2 Bi at 3.35 Å"}, "lowest_mixture_of_other_formulas": [{"formula": "Bi", "share_of_atoms": 0.5}, {"formula": "In", "share_of_atoms": 0.5}], "energy_above_that_mixture_meV_per_atom": -5}, "measured": ["Measured on InBi (P4/nmm): volume 29.88 Å³/atom (diffraction)."], "structure": {"cell": {"a": 3.355, "b": 5.623, "c": 6.215}, "sites": [["In", "2a", 0, 0, 0], ["Bi", "2c", 0.5, 0.5, 0]], "relaxed_in": "r²SCAN+rVV10", "before_relaxation": {"source": "a calculated one from the Alexandria database", "space_group": "Immm", "cell": {"a": 3.351, "b": 5.811, "c": 6.309}, "sites": [["In", "2a", 0, 0, 0], ["Bi", "2c", 0.5, 0.5, 0]]}}, "notes_on_the_results": {"notes": ["The crystal lies 35 meV per atom above another structure of this formula, one from the Materials Project in space group F-43m. That structure has a formation energy of −0.040 eV per atom and 37.9 Å³ per atom, and is listed with 2 atoms in its primitive cell. On its own mesh of k-points, that structure's gap is zero in r²SCAN+rVV10.", "Another structure of this formula, a measured one (COD 9008957) in space group P4/nmm, lies 22 meV per atom below the crystal.", "No moments survive from a start with parallel spins."], "on_the_method": {"known_error": "On compounds with a large volume per atom in our tests, it missed measured formation enthalpies by 0.06 eV per atom and volumes by 1.7% on average. Its competing phases and elements may have used any of our builds. Put on one zero, their energies agreed within 0.13 meV per atom in nine of ten, but about one magnetic run in fifty ended in another state."}}, "run_times": {"relaxation_and_ground_state": ["The learned potential PET-MAD, first guess at the structure, which DFT may not use (2 atoms): 11 s on 4 vCPUs (AMD EPYC).", "r²SCAN+rVV10 single point, 3 runs (2 atoms): from 6 s (160 k-points, spin-polarised) to 12 s (1,215 k-points, spin-polarised, light settings) on 4 vCPUs (AMD EPYC), summing to 26 s.", "r²SCAN+rVV10 relaxation (2 atoms, 1,600 k-points, 5 steps): 17 s on 4 vCPUs (AMD EPYC).", "r²SCAN+rVV10 relaxation (2 atoms, 3,600 k-points, 6 steps): 18 s on 16 vCPUs (AMD EPYC).", "r²SCAN+rVV10 single point with band energies (2 atoms, 768 k-points, bands at 549 k-points): 11 s on 4 vCPUs (AMD EPYC).", "r²SCAN+rVV10 single point with density of states (2 atoms, 2,880 k-points): 18 s on 4 vCPUs (AMD EPYC).", "r²SCAN+rVV10+SOC single point with density of states (2 atoms, 2,880 k-points): 11 s on 16 vCPUs (AMD EPYC).", "Together these used 13 vCPU-minutes."]}}